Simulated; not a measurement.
{"formula": "ReHCl6", "space_group": "P-1", "property": "magnetic ground state among collinear orders", "method": {"name": "r²SCAN+rVV10", "program": "our DFT code", "known_error": "On insulators without a U in our tests, it told rightly whether a magnet has a net moment or is an antiferromagnet in 124 of 135, missed measured ordered moments by 0.4 μB on average, and gave an order to 9 of 22 that really have none. Its competing phases and elements may have used any of our builds. Put on one zero, their energies agreed within 0.13 meV per atom in nine of ten, but about one magnetic run in fifty ended in another state."}, "notes": ["The moments are spins alone, and a site's is that within a sphere whose radius is about 0.4 of its atom's shortest bond. That holds only a third to three quarters of a 4d or 5d ion's spin.", "A label such as Cl1 counts that element's sites, in the structure's order.", "The values with spin–orbit coupling rest on a further run, with no atom moved and the spins started along c. All the others leave it out.", "Without a U, the gap in r²SCAN+rVV10 of a compound with moments on an open d shell can be several times too narrow.", "The magnetic orders were compared without spin–orbit coupling, which is strong on Re, and can change which is lowest."], "caution": "Some of these results are doubtful; see the notes after them.", "structure": {"cell": {"a": 6.106, "b": 6.087, "c": 6.422, "alpha": 64.27, "beta": 65.58, "gamma": 59.19}, "sites": [["Re", "1a", 0, 0, 0], ["H", "1d", 0.5, 0, 0], ["Cl", "2i", 0.0923, 0.7722, 0.7501], ["Cl", "2i", 0.2275, 0.6124, 0.2448], ["Cl", "2i", 0.396, 0.0727, 0.7842]], "relaxed_in": "r²SCAN+rVV10", "starting_structure": "a calculated one from the Alexandria database"}, "values": {"magnetic_order": "antiferromagnetic", "kind_of_order_is_decided_in_this_method": true, "net_moment_μB_per_formula_unit": 0.0, "site_moments_μB": {"Re": [1.11, -1.11], "Cl1": [0.05, -0.05], "Cl2": [0.05, -0.05]}, "with_spin_orbit": {"sizes_of_spin_moments_μB": {"Re": 1.08}}, "without_it_on_the_same_k_points": {"sizes_of_spin_moments_μB": {"Re": 1.11}}, "list_of_orders": [{"order": "the ground state's order (spins opposed in none of the Re–Re pairs at 6.03 Å, all at 6.07 Å and none at 6.43 Å)", "energy_meV_per_magnetic_atom": -8.5}, {"order": "spins opposed in all of the Re–Re pairs at 6.03 Å, none at 6.07 Å and all at 6.43 Å", "energy_meV_per_magnetic_atom": -4.8}, {"order": "spins opposed in none of the Re–Re pairs at 6.03 Å, all at 6.07 Å and all at 6.43 Å", "energy_meV_per_magnetic_atom": -4.3}, {"order": "spins opposed in all of the Re–Re pairs at 6.03 Å, none at 6.07 Å and none at 6.43 Å", "energy_meV_per_magnetic_atom": -2.8}, {"order": "parallel spins", "energy_meV_per_magnetic_atom": 0}]}, "ground_state": {"method": "r²SCAN+rVV10", "program": "our DFT code", "energy_above_hull_meV_per_atom": 15}, "repeats": [{"of": "relaxation and ground state", "report": ["VASP relaxed ReHCl₆ again in r²SCAN+rVV10, from our DFT code's structure but with its own starting spins, with VASP's own PAW files and energies of the elements. Our DFT code's values are in brackets.", "It has space group P-1, with a = 6.106 Å (6.106 Å), b = 6.084 Å (6.087 Å), c = 6.423 Å (6.422 Å), α = 64.29° (64.27°), β = 65.60° (65.58°), γ = 59.22° (59.19°), and no atom shifted by more than 0.002 Å within the cell.", "Formation energy: −0.788 eV per atom (−0.785).", "Volume: 22.37 Å³ per atom (22.37).", "Gap: 0.38 eV (0.35).", "Net moment: 0.00 μB per formula unit (0.00).", "Largest site moment: 1.12 μB (1.11).", "Magnetism: antiferromagnetic, with no net moment. Spins are parallel out to 6.02 Å, and opposed in all of the Re–Re pairs at 6.08 Å and in all at 6.11 Å. The spins form alternating (110) layers, 4.6 Å apart. The moments within atomic spheres, whose radii are about 0.4 of each atom's shortest bond and so grow with it, are Re ±1.12, Cl1 ±0.05, Cl2 ±0.05 μB. With these spins parallel, the net moment is 2.00 μB per formula unit, which counts the spin outside the spheres too.", "This is the lowest state found from nine collinear starts. On the structure relaxed from parallel spins, rougher runs with fewer k-points give the states these energies in meV per Re, by the share of Re–Re pairs that are opposed: this order (none at 6.03 Å, all at 6.07 Å and none at 6.42 Å), −8.3; none at 6.03 Å, all at 6.07 Å and all at 6.42 Å, −4.6; all at 6.03 Å, none at 6.07 Å and all at 6.42 Å, −4.4; all at 6.03 Å, none at 6.07 Å and none at 6.42 Å, −2.5; parallel, 0. With each relaxed and with the full k-points, this state lies 8.5 meV per Re below parallel spins. The list leaves out further states, from −1.4 up."], "run_times": {"this_calculation": ["VASP, r²SCAN+rVV10 single point, 5 runs (8 atoms, light settings): from 2.8 min (48 k-points) to 20 min (4×4×4 k-mesh, spin-polarised) on 4 vCPUs (AMD EPYC), summing to 63 min.", "VASP, r²SCAN+rVV10 single point, 8 runs (spin-polarised): from 2.3 min (16 atoms, 24 k-points, light settings) to 19 min (8 atoms, 192 k-points) on 16 vCPUs, summing to 42 min.", "The learned potential PET-OMat, finite-difference Hessian to precondition DFT's relaxation, 3 runs: from 6 s (8 atoms) to 11 s (16 atoms) on 4 vCPUs (AMD EPYC), summing to 27 s.", "VASP, r²SCAN+rVV10 relaxation, 3 runs (8 atoms, spin-polarised, 3 steps): from 9.6 min (144 k-points) to 24 min (5×5×5 k-mesh) on 16 vCPUs (AMD EPYC), summing to 50 min.", "VASP, r²SCAN+rVV10 relaxation (16 atoms, 72 k-points, spin-polarised, 3 steps): 15 min on 32 vCPUs (AMD EPYC).", "VASP, r²SCAN+rVV10 single point, with its SCF unconverged, 2 runs (8 atoms, 48 k-points, spin-polarised, light settings): 16 to 19 min each on 4 vCPUs (AMD EPYC).", "VASP, check of an input that wasn't run, unfinished: 2 s on 4 vCPUs (AMD EPYC).", "VASP, r²SCAN+rVV10 single point with band energies (16 atoms, 72 k-points, bands at 353 k-points, spin-polarised): 38 min on 32 vCPUs (AMD EPYC).", "Together these used 59 vCPU-hours."]}}], "notes_on_the_results": {"notes": ["By their coarse meshes of k-points, the list's energies can be several meV off.", "Spins are parallel out to 6.02 Å, and opposed in all of the Re–Re pairs at 6.09 Å and in all at 6.11 Å. The spins form alternating (110) layers, 4.6 Å apart. With its spins parallel, the net moment is 2.00 μB per formula unit, which counts the spin outside the spheres too.", "This is the lowest state found from 13 collinear starts. The list's distances and energies, per Re, are from rougher runs with fewer k-points, on the structure relaxed from parallel spins. With the two compared states relaxed and with the full k-points, this state lies 8.8 meV per Re below parallel spins. The list leaves out further states, from −1.2 up."]}}